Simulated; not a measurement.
{"formula": "Rb2U3O8(TeO3)2", "space_group": "P-1", "property": "Seebeck coefficient against doping and temperature", "of": {"carriers": "electrons"}, "method": {"name": "Boltzmann equation at a constant relaxation time, on HSE06's bands with spin–orbit coupling, as our own script fitted them to its levels and r²SCAN's", "program": "The DFT code and BoltzTraP2 26.3.1", "known_error": "In our only tests with gaps over 1 eV in r²SCAN, on three oxides and TiCoSb, whose gaps reach 2.2 eV, it fell short of all 14 measured coefficients, typically by a third."}, "notes": ["BoltzTraP2 interpolated the bands from 82 k-points that symmetry leaves distinct, and misses further points near the edges by about 2 meV.", "Each mass is that of one parabolic band with as many electrons and the same conductivity or Seebeck coefficient.", "While one sign of carrier conducts, the coefficient depends on how the relaxation time changes with energy, and not on its length. The second set of values has scattering in proportion to the density of states, which in doped crystals missed measurements by more, nearly always falling short, and sometimes had the wrong sign.", "Doping only moves the Fermi level in the static crystal's bands, which is crude at 10²¹ per cm³. Phonon drag and polarons are left out, and whether the crystal can be so doped or so heated isn't calculated.", "The remaining notes are on the crystal's structure and ground state.", "Where empty 5f levels set the gap, that in r²SCAN can be far narrower than a hybrid functional's, and we haven't tested it against measurement.", "With spin–orbit coupling a gap in r²SCAN is usually too narrow, so it needn't be nearer the real one than the gap without."], "caution": "Some of these results are doubtful; see the notes after them.", "structure": {"cell": {"a": 7.016, "b": 7.211, "c": 8.219, "alpha": 106.64, "beta": 101.5, "gamma": 98.88}, "sites": [["Rb", "2i", 0.2971, 0.6139, 0.1681], ["U", "1a", 0, 0, 0], ["U", "2i", 0.3971, 0.8287, 0.765], ["Te", "2i", 0.1594, 0.3197, 0.4814], ["O", "2i", 0.0354, 0.7928, 0.7356], ["O", "2i", 0.0374, 0.2162, 0.9277], ["O", "2i", 0.1948, 0.5859, 0.4888], ["O", "2i", 0.3193, 0.9903, 0.0261], ["O", "2i", 0.3613, 0.2605, 0.3714], ["O", "2i", 0.3821, 0.0316, 0.6783], ["O", "2i", 0.395, 0.6108, 0.8372]], "relaxed_in": "r²SCAN", "starting_structure": "a measured one from the Crystallography Open Database"}, "values": {"net_doping_per_cm3": [1e+18, 1e+19, 1e+20, 1e+21], "seebeck_coefficient_microvolt_per_K": {"300 K": [-747, -548, -348, -137], "600 K": [-777, -578, -380, -177], "900 K": [-804, -606, -407, -207]}, "seebeck_coefficient_with_scattering_by_density_of_states_microvolt_per_K": {"300 K": [-760, -561, -361, -146], "600 K": [-778, -580, -380, -175], "900 K": [-801, -602, -404, -202]}, "seebeck_coefficient_by_axis_microvolt_per_K": {"best conducting": {"300 K": [-750, -552, -352, -140], "600 K": [-780, -581, -382, -179], "900 K": [-807, -608, -410, -210]}, "second": {"300 K": [-726, -528, -328, -117], "600 K": [-758, -560, -361, -157], "900 K": [-785, -587, -388, -187]}, "third": {"300 K": [-709, -510, -312, -112], "600 K": [-766, -568, -370, -172], "900 K": [-800, -601, -403, -205]}}, "conductivity_over_relaxation_time_1e18_per_ohm_m_s": {"300 K": [0.0025, 0.025, 0.24, 2.2], "600 K": [0.0016, 0.016, 0.16, 1.5], "900 K": [0.0012, 0.012, 0.12, 1.1]}, "conductivity_over_relaxation_time_by_axis_1e18_per_ohm_m_s": {"best conducting": {"300 K": [0.0063, 0.063, 0.63, 5.9], "600 K": [0.0043, 0.043, 0.43, 3.9], "900 K": [0.0031, 0.031, 0.31, 2.8]}, "second": {"300 K": [0.00097, 0.0097, 0.096, 0.81], "600 K": [0.00056, 0.0056, 0.055, 0.47], "900 K": [0.00036, 0.0036, 0.036, 0.32]}, "third": {"300 K": [6e-05, 0.0006, 0.0058, 0.044], "600 K": [3.3e-05, 0.00033, 0.0033, 0.028], "900 K": [2.3e-05, 0.00023, 0.0023, 0.021]}}, "fermi_level_above_the_conduction_band_bottom_eV": {"300 K": [-0.19, -0.13, -0.07, 0.0], "600 K": [-0.4, -0.29, -0.17, -0.04], "900 K": [-0.64, -0.46, -0.28, -0.09]}, "conductivity_mass_in_electron_masses": {"300 K": [11, 11, 12, 13], "600 K": [17, 17, 17, 19], "900 K": [24, 24, 24, 27]}, "seebeck_mass_in_electron_masses": {"300 K": [7.1, 7.1, 6.9, 5.4], "600 K": [4.5, 4.5, 4.4, 3.9], "900 K": [3.7, 3.7, 3.7, 3.4]}, "highest_power_factor_over_relaxation_time_1e10_W_per_m_K2_s": {"300 K": 4.9, "600 K": 4.6, "900 K": 4.5}, "doping_at_that_power_factor_per_cm3": {"300 K": 5e+20, "600 K": 8e+20, "900 K": 1e+21}, "seebeck_coefficient_at_that_power_factor_microvolt_per_K": {"300 K": -200, "600 K": -198, "900 K": -207}, "gap_of_these_bands_eV": 3.54}, "ground_state": {"method": "r²SCAN", "program": "dft", "energy_above_hull_meV_per_atom": 0, "magnetic_order": "none"}, "notes_on_the_results": {"notes": ["The electrons are so heavy that they may hop rather than move in bands, which the calculation assumes.", "The bands are r²SCAN's, corrected by a fit to HSE06's own levels at 49 k-points. Near the edges the fit misses a point that is left out of it by about 8 meV, on average.", "The bands have a gap of 3.54 eV, against a gap of 1.89 eV in r²SCAN with spin–orbit coupling. HSE06 places f bands only roughly, so these results would be unreliable if the narrow f bands of U lay near a band edge, which this calculation doesn't tell.", "Within 0.3 eV of their bottom, the conduction bands have minima at the zone-boundary point k = (0.5, −0.5, 0) (one valley), at the zone-boundary point k = (0, 0.5, 0) (one valley, 0.12 eV higher), at Γ (one valley, 0.17 eV higher) and at the zone-boundary point k = (0.5, 0.5, −0.5) (one valley, 0.25 eV higher). Here k is in the reciprocal axes of the conventional cell. Valleys with a barrier of under 15 meV between them count as one.", "The electrons are so heavy that their band is probably the f band of U, so these values are unreliable.", "The values without an axis are for grains of all orientations side by side. In so low a symmetry the axes are the conductivity's principal ones, which are found anew at each doping and temperature. It can conduct under 5% as well along the third as it does at best, so the coefficient there is of little use.", "The highest power factor is sought among the dopings of 10¹⁷ to 10²¹ per cm³ that give the coefficient the carriers' own sign, and leave the Fermi level within 0.5 eV of the gap. At 900 K it is still rising at one of those limits."]}, "run_times": {"this_property": ["r²SCAN+SOC single point with band energies, 4 runs (21 atoms, 36 k-points): from 50 s to 79 s (both of those: bands at 40 k-points) on 16 vCPUs (Intel Xeon), summing to 4.3 min.", "Gaussian-process model of a hybrid's correction to the bands, 4 runs: 2 s each on 4 vCPUs (Intel Xeon), summing to 8 s.", "HSE06+SOC single point with band energies, 4 runs (21 atoms, 12 k-points, light settings): from 20 min (bands at 9 k-points) to 32 min (bands at 12 k-points) on 32 vCPUs (Intel Xeon), summing to 95 min.", "BoltzTraP2, band interpolation and Boltzmann transport (21 atoms, 18 bands, 82 irreducible k-points): 4 s on 4 vCPUs (Intel Xeon).", "BoltzTraP2, band interpolation and search for valleys (21 atoms, 18 bands, 82 irreducible k-points): 2 s on 4 vCPUs (Intel Xeon).", "Together these used 52 vCPU-hours."]}}